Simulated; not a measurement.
{"formula": "MgB2", "space_group": "P6/mmm", "property": "the elastic constants, and the bulk, shear and Young's moduli", "method": {"name": "small strains, starting from the crystal as relaxed in PBEsol", "program": "our DFT code", "run_in": "PBEsol", "as_run": ["Our DFT code strained the relaxed crystal, in PBEsol."], "by_quantity": ["bulk modulus: PBEsol, Hill's mean"], "in_general": "The cell is strained slightly along each independent direction, its atoms are relaxed, and the elastic constants are read from the stresses, in the ground state's own method and magnetic order. The moduli are Hill's means for a dense polycrystal at 0 K. They say how a perfect crystal gives at first, and nothing of when it yields or breaks. Our DFT code, VASP or ABINIT gives the forces and stresses, and our own scripts fit the constants to them. Outside our DFT code they also relax the atoms, and they correct VASP's stress for its cutoff."}, "notes": ["Our DFT code strained the relaxed crystal, in PBEsol."], "values": {"bulk_modulus_in_GPa": 152, "shear_modulus_in_GPa": 123, "Young's_modulus_in_GPa": 290}, "structure": {"cell": {"a": 3.063, "c": 3.499}, "sites": [["Mg", "1a", 0, 0, 0], ["B", "2d", "1/3", "2/3", 0.5]], "relaxed_in": "PBEsol", "starting_structure": "a measured one from the Crystallography Open Database"}, "notes_on_the_results": {"notes": ["Elastic constants in GPa (atoms relaxed under strains of about 2%, x along a and y in the plane of a and b): C₁₁ = 432, C₁₂ = 61.9, C₁₃ = 38.0, C₃₃ = 267, C₄₄ = 75.3.", "A polycrystal, by Hill's mean: bulk modulus 152 GPa, shear modulus 123 GPa, Young's modulus 290 GPa, Poisson's ratio 0.18."]}, "run_times": {"this_calculation": ["Our DFT code, PBEsol relaxation in a fixed cell for the elastic constants, 2 runs (3 atoms, 12,096 k-points, 1 step): 3 s each on 4 vCPUs (Intel Xeon).", "Our DFT code, PBEsol relaxation in a fixed cell for the elastic constants, 2 runs (3 atoms, 12,096 k-points): 8 s (3 steps) and 15 s (4 steps) on 16 vCPUs.", "Together these used 6.5 vCPU-minutes."]}}